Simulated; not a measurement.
{"formula": "Mg2CoIrP2", "space_group": "Ibam", "property": "Bader charges", "method": {"name": "r²SCAN, with Bader's analysis of the density", "program": "our DFT code", "known_error": "In our tests on over 100 crystals, our DFT code's and VASP's mean charges of an element differed by 0.01 e in the median, and by about 0.3 e at most, in perchlorates, where our DFT code's match a calculation with all the electrons."}, "notes": ["A Bader charge is not an oxidation state: in a salt it's usually smaller, and in an alloy it also counts how the atoms share the space.", "Our own script averages the atoms' charges, and gives any maximum of the density on a bond between two like atoms of a non-metal or metalloid to those atoms.", "Electrons between the atoms, as in an electride, count as an atom's unless the density has a maximum there.", "The values leave out spin–orbit coupling.", "The remaining notes are on the crystal's structure and ground state.", "r²SCAN puts the magnetic metals Cr, Fe and Co too low in energy beside many of their compounds, so one that has been made can seem unstable, most of all where that element is among its competing phases.", "r²SCAN can give a metal moments that are too large, or that the real one lacks, and can choose the wrong order."], "caution": "The crystal's structure or ground state is in some doubt; see the notes after the results.", "values": {"mean_charges_e": {"Mg": 1.63, "Co": -0.02, "Ir": -0.91, "P": -1.17}, "mean_basin_volumes_Å3": {"Mg": 5.9, "Co": 11.8, "Ir": 19.8, "P": 23.1}}, "structure": {"cell": {"a": 5.561, "b": 11.681, "c": 5.509}, "sites": [["Mg", "8j", 0.2524, 0.3348, 0], ["Co", "4a", 0, 0, 0.25], ["Ir", "4b", 0.5, 0, 0.25], ["P", "8j", 0.2256, 0.1124, 0]], "relaxed_in": "r²SCAN", "starting_structure": "a calculated one from the Alexandria database"}, "ground_state": {"method": "r²SCAN", "program": "our DFT code", "energy_above_hull_meV_per_atom": 114, "magnetic_order": "antiferromagnetic", "kind_of_order_is_decided_in_this_method": false}, "notes_on_the_results": {"notes": ["The remaining notes are on the crystal's structure and ground state.", "The magnetic order is undecided, since the lowest states are too close to rank with confidence."]}, "run_times": {"this_property": ["Our DFT code, r²SCAN single point with Bader charges (24 atoms, 294 k-points, spin-polarised): 75 s on 16 vCPUs (AMD EPYC)."]}}